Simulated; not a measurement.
{"step": "Ni(CH3CH(CH2)NC(CH3)NCH(CH3)CH3)(iPr-amd)* → Ni(iPr-amd)* + CH3CH(CH2)NC(CH3)NCH(CH3)CH3*", "abbreviations": {"iPr-amd": "N,N'-diisopropylacetamidinate, C8H17N2"}, "face": "NiSi(010)", "about": "Part of a network of reactions for the thermal atomic layer deposition of NiSi on itself. The slab was cut from the crystal at rev-vdW-DF2's lattice (a = 5.156, b = 3.364, c = 5.600 Å), and is 6.7 Å thick, with its lowest 40% of atoms held and Ni and Si outermost. In rev-vdW-DF2 its surface energy is 16% above that of the lowest face that was tried, (111), at chemical potentials midway between those of the film's equilibria with its two neighbouring solids. In rev-vdW-DF2's tests of this slab with Cl, CO and an adatom, a finer k-mesh than the energies' moved an energy of adsorption by up to 0.01 eV (0.9%), a wider cell (where the site was the same) by 0.05 eV (3.9%), and more held layers by 0.03 eV (2.3%), where the percentages are of those energies' mean size. Large adsorbates in the wide cell also shift the top atoms sideways, by up to 0.5 Å, which those tests don't cover. ", "method": "Plane-wave PAW DFT in our DFT code. rev-vdW-DF2 made the structures and vibrations, from starts that learned potentials proposed, and r²SCAN+rVV10, optB88-vdW and RPBE are single points on those structures. optB88-vdW is close kin to rev-vdW-DF2, so their agreement shows little, and RPBE has no dispersion, so it binds large fragments too weakly. A star marks what is adsorbed. Each fragment is alone in its cell on a clean face, where a film that grows is crowded and rough. Energies are electronic, with no zero-point energy unless they say so. The slab is Ni60Si60, with its lowest 48 atoms held, in a cell of 1.73 nm² by 25 Å, with a dipole correction. Its k-mesh is 2×2 shifted for structures and 3×3 shifted for energies, which are extrapolated from a Gaussian smearing of 0.2 eV. Each energy had a search for lower electronic states. rev-vdW-DF2's also tested for a magnet, and the other methods have spin only where it found one. Wavenumbers are with the slab held still, so by the reduced mass the stretch of a bond to one of its atoms is too low, by up to about half where that atom is much the lighter. Reactants and products are each at their lowest found, and apart, from runs that aren't among those timed here. Atoms count as bonded within 1.22 times the sum of their covalent radii plus 0.1 Å, and hollows of different stacking aren't told apart.", "search": "The learned potential PET-MAD began 32 scans, and refined the lowest, which it also tried at 24 other places. Another learned potential climbed from 32 copies of the lowest tops. DFT tried 2 of the lowest paths, and a lower one may exist. Moves between sites and conformers are taken to be faster than the step. One calculator jumped between all these structures, which is the likely cause of any warning on its trajectory's energy.", "known_errors": ["Against 15 barriers of small molecules on Ru, Rh, Ir and NiAl, derived from measurements (three are those of functionals that match molecular beams, one of them RPBE), the mean absolute error was 0.41 eV (46% of the mean size) in rev-vdW-DF2, 0.50 (55%) in r²SCAN+rVV10, 0.35 (39%) in optB88-vdW and 0.16 (18%) in RPBE. On average rev-vdW-DF2 put the 7 from the gas 0.56 eV (77%) too low, the 5 splittings on the surface 0.29 eV (31%) too low and the 3 recombinations 0.28 eV (22%) too high. In rev-vdW-DF2, 29 differences between them of over 0.2 eV (0.87 on average) were 58% off, and 86% had the right sign. So rev-vdW-DF2 missed our pass mark (0.2 eV and 25%, with differences under 50% off and 85% right in sign). RPBE met it. Trends between faces are barely tested. No measured case had a halogen, a precursor or a large ligand, or was on Mo or a silicide.", "In all 26 whole reactions that were checked against tabulated enthalpies (of metal halides, carbonyls and RuO₄), all four methods put the way from the gaseous precursor to the film too far uphill, by a mean 1.6 to 1.9 eV a molecule (47% to 57% of the mean size). Their spread doesn't show this error, and how it's shared among the steps is unknown.", "A random 162 steps were searched again on PET-MAD alone, about three times as hard and from another seed. In rev-vdW-DF2 its top was over 0.1 eV lower (about 14% of a typical barrier) in 24, and that much higher in 11. Only 10 of the lower ones were converged saddles that lead to the products, and those were at most 0.5 eV lower.", "As a test of the program alone, VASP made r²SCAN+rVV10 single points on the same structures for 1099 steps of smaller fragments without spin. Its barriers differed from our DFT code's by a mean 0.004 eV (0.6% of their mean size), and by at most 0.03."], "outcome": "On the lowest proposed path DFT found no saddle, and its start relaxed straight to the products. The top is no stationary point: DFT relaxed it with its reacting coordinates held where PET-MAD's path was highest, and with springs on any other bond within the adsorbate that was about to part.", "top_above_the_reactants_eV": {"rev-vdW-DF2": 0.05, "r²SCAN+rVV10": 0.07, "optB88-vdW": 0.07, "RPBE": 0.12, "range": "0.07 eV, of values near zero (0.02 eV without RPBE)"}, "reaction_energy_eV": {"rev-vdW-DF2": -1.76, "r²SCAN+rVV10": -1.89, "optB88-vdW": -1.6, "RPBE": -2.22, "range": "0.62 eV, 33% of their mean size (0.29 eV without RPBE)", "signs": "agree"}, "rates": {"about": "By transition-state theory, at kT/h over the highest in free energy of the top and the two sides, with no tunnelling, diffusion or count of equivalent paths. Where two fragments meet, a constant is per site, and is to be multiplied by both coverages. The adsorbate's atoms vibrate harmonically on a rigid slab, with imaginary modes and those under 50 cm⁻¹ raised to that, which understates the entropy of what is loosely bound.", "°C": [200, 300, 400], "forward": {"rev-vdW-DF2_zero_point_change_to_the_top_eV": -0.03, "rev-vdW-DF2_prefactor_over_the_top_at_300_°C_per_s": "2.1e+12", "log10_rate_constant_per_s": {"rev-vdW-DF2": [12.1, 12.2, 12.2], "r²SCAN+rVV10": [11.9, 12.0, 12.0], "optB88-vdW": [11.9, 12.0, 12.0], "RPBE": [11.4, 11.6, 11.7], "range": [0.7, 0.6, 0.5], "range_without_RPBE": [0.2, 0.2, 0.2]}}, "backward": {"rev-vdW-DF2_zero_point_change_to_the_top_eV": -0.03, "rev-vdW-DF2_prefactor_over_the_top_at_300_°C_per_s": "7.5e+11", "log10_rate_constant_per_s": {"rev-vdW-DF2": [-7.0, -3.7, -1.4], "r²SCAN+rVV10": [-8.6, -5.1, -2.6], "optB88-vdW": [-5.5, -2.5, -0.3], "RPBE": [-12.7, -8.4, -5.4], "range": [7.2, 5.9, 5.1], "range_without_RPBE": [3.1, 2.6, 2.3]}}}, "in_rev-vdW-DF2": {"apart": {"Ni(CH3CH(CH2)NC(CH3)NCH(CH3)CH3)(iPr-amd)*": "Ni to 2 Ni and 2 Si; C to 1 Si; N to 1 Si (×2)", "Ni(iPr-amd)*": "Ni to 3 Ni and 3 Si; N to 1 Ni; N to 1 Si", "CH3CH(CH2)NC(CH3)NCH(CH3)CH3*": "C to 1 Si; N to 1 Si (×2)"}, "along_the_path": {"top": {"eV_against_the_top_on_the_structures_mesh": 0.0, "parting_Ni1–N17_Å": 2.5, "bonded": "Ni to 3 Ni and 3 Si; C to 1 Si; N to 1 Si (×2); N to 1 Ni"}, "after": {"eV_against_the_top_on_the_structures_mesh": -0.18, "parting_Ni1–N17_Å": 3.26, "bonded": "Ni to 3 Ni and 3 Si; C to 1 Si; N to 1 Si (×2); N to 1 Ni"}}, "at_the_top": {"bonds_to_the_slab_Å": {"Ni1–Si(s)": [2.25, 2.4, 2.64], "Ni1–Ni(s)": [2.53, 2.67, 2.78], "C2–Si(s)": [1.91], "N11–Si(s)": [1.83], "N17–Ni(s)": [2.06], "N33–Si(s)": [1.85]}, "own_bonds_Å": {"C2–C5": 1.55, "C5–C7": 1.54, "C5–N11": 1.5, "N11–C12": 1.38, "C12–C13": 1.51, "C12–N17": 1.33, "N17–C18": 1.5, "C18–C20": 1.53, "C18–C24": 1.54, "C28–C32": 1.51, "C32–N33": 1.35, "N33–C34": 1.49, "C34–C36": 1.53, "C34–C40": 1.53, "Ni1–N44": 1.99, "C32–N44": 1.33, "N44–C45": 1.49, "C45–C47": 1.52, "C45–C51": 1.53}, "bader_charge_e": -1.96, "bader_charges_e": {"Ni1": 0.12, "C2": -0.64, "C5": 0.32, "C7": 0.02, "N11": -1.35, "C12": 0.92, "C13": 0.01, "N17": -1.08, "C18": 0.32, "C20": 0.02, "C24": 0.01, "C28": 0.02, "C32": 1.0, "N33": -1.39, "C34": 0.33, "C36": 0.02, "C40": 0.01, "N44": -1.07, "C45": 0.33, "C47": 0.01, "C51": 0.0}, "work_function_eV": {"clean": 5.02, "with_it": 3.47}, "d_band_centre_of_the_bonded_atoms_when_clean_eV": -2.11, "largest_move_of_a_slab_atom_Å": 0.51, "wavenumbers_cm-1": "18 56 58 66 76 89 95 104 115 120 125 132 145 153 155 164 168 173 187 190 193 201 212 216 224 227 233 239 244 249 280 283 294 309 317 346 357 378 387 401 416 425 428 443 463 473 487 515 521 547 584 637 675 692 694 758 790 813 832 863 871 894 896 897 913 914 923 931 938 947 984 996 998 1008 1012 1036 1040 1086 1087 1090 1105 1113 1116 1133 1137 1161 1169 1171 1190 1221 1246 1274 1287 1289 1304 1305 1322 1332 1335 1343 1345 1349 1356 1359 1360 1362 1366 1369 1397 1414 1415 1417 1423 1424 1426 1428 1430 1434 1436 1437 1439 1441 1446 1451 1455 1456 1460 1468 1493 2626 2786 2879 2889 2907 2915 2916 2925 2930 2934 2939 2944 2962 2964 2972 2978 2980 2984 2995 2999 3001 3006 3012 3014 3019 3023 3028 3050 3064 3071 3078 3083 3089", "structure_Å": "Ni1 0.00 0.00 0.88; C2 2.63 4.73 1.89; H3 1.63 4.83 2.34; H4 3.23 5.55 2.33; C5 3.26 3.42 2.42; H6 4.35 3.45 2.16; C7 3.08 3.51 3.95; H8 3.52 2.70 4.53; H9 2.01 3.57 4.19; H10 3.56 4.44 4.29; N11 2.68 2.16 1.85; C12 2.89 0.96 2.50; C13 4.13 0.79 3.36; H14 4.78 1.66 3.30; H15 3.92 0.56 4.41; H16 4.69 -0.05 2.93; N17 2.15 -0.09 2.15; C18 2.08 -1.30 3.04; H19 1.38 -1.95 2.49; C20 1.45 -0.96 4.39; H21 1.25 -1.90 4.94; H22 0.50 -0.43 4.26; H23 2.11 -0.35 5.02; C24 3.35 -2.14 3.26; H25 4.01 -2.16 2.37; H26 3.94 -1.80 4.12; H27 3.05 -3.18 3.46; C28 -2.49 -1.23 4.18; H29 -2.18 -2.15 4.69; H30 -3.57 -1.29 3.99; H31 -2.31 -0.40 4.87; C32 -1.75 -1.08 2.87; N33 -1.73 -2.15 2.04; C34 -2.00 -3.54 2.50; H35 -1.96 -4.14 1.55; C36 -0.87 -4.10 3.37; H37 0.10 -3.97 2.87; H38 -0.83 -3.62 4.36; H39 -1.03 -5.18 3.52; C40 -3.40 -3.86 3.03; H41 -3.60 -4.93 2.85; H42 -4.17 -3.28 2.50; H43 -3.51 -3.68 4.11; N44 -1.14 0.04 2.51; C45 -1.37 1.24 3.36; H46 -1.18 0.94 4.41; C47 -0.36 2.35 3.10; H48 -0.49 3.14 3.86; H49 -0.51 2.83 2.11; H50 0.66 1.98 3.14; C51 -2.80 1.77 3.26; H52 -3.56 1.00 3.46; H53 -2.95 2.60 3.98; H54 -2.99 2.18 2.25; Si(s) 0.76 -1.05 -1.43; Ni(s) -1.56 -0.30 -1.40; Ni(s) 0.63 1.24 -1.41; Si(s) -1.28 1.59 -0.06; Si(s) -1.11 -2.05 0.30; Ni(s) 2.37 -0.50 0.15; Si(s) 2.30 5.21 0.07; Si(s) 2.48 1.81 0.06"}}, "doubts": ["Some of these results are doubtful; see the notes after them."], "notes_on_the_results": {"doubts": ["Ni(CH3CH(CH2)NC(CH3)NCH(CH3)CH3)(iPr-amd)* moves distant atoms of the slab by up to 0.42 Å, so its energy may include a change of the face itself."]}, "run_times": ["a search for a fragment's poses with the learned potential PET-MAD (174 atoms): 2,998 s on 16 vCPUs (Intel Xeon).", "a search for a step's saddles with the learned potential PET-MAD (174 atoms): 1,462 s on 16 vCPUs (Intel Xeon).", "rev-vdW-DF2 search for a saddle and its ends in our DFT code, with the learned potential PET-MAD choosing the steps, 2 runs (174 atoms): 450 to 1,583 s each on 16 vCPUs (AMD EPYC, Intel Xeon).", "rev-vdW-DF2 relaxation of a slab in our DFT code (120 atoms): 128 s on 16 vCPUs (Intel Xeon).", "rev-vdW-DF2 single point on a slab in our DFT code, with a search for lower electronic states, 3 runs (120 to 174 atoms): 95 to 878 s each on 16 vCPUs (Intel Xeon).", "r²SCAN+rVV10 single point on a slab in our DFT code, with a search for lower electronic states, 2 runs (120 to 174 atoms): 316 to 472 s each on 16 vCPUs (AMD EPYC, Intel Xeon).", "optB88-vdW single point on a slab in our DFT code, with a search for lower electronic states, 2 runs (120 to 174 atoms): 124 to 177 s each on 16 vCPUs (AMD EPYC).", "RPBE single point on a slab in our DFT code, with a search for lower electronic states, 2 runs (120 to 174 atoms): 119 to 149 s each on 16 vCPUs (AMD EPYC, Intel Xeon).", "searches for saddles and their ends with a learned potential, and not DFT (174 atoms): 35 s on one shared H100.", "rev-vdW-DF2 force constants of an adsorbate by finite differences in our DFT code, 9 runs (174 atoms): 1,072 to 2,329 s each on 16 vCPUs (AMD EPYC, Intel Xeon)."]}